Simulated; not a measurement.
{"formula": "Ca2Ge", "space_group": "Pnma", "property": "band gap under pressure", "method": {"name": "r²SCAN, from cells of slightly less and more volume with the shape and atoms relaxed, at 0 K", "program": "dft", "known_error": "In our tests of r²SCAN on nine mostly stiff crystals without moments, the gap's dE/d ln V was on average 1.0 eV from the measured one and its dE/dP 7 meV per GPa, though a soft crystal's error per GPa can be many times that."}, "values": {"gap_slope_with_pressure_meV_per_GPa": -48.9, "gap_slope_with_log_volume_eV": 1.83, "least_direct_gap_slope_with_log_volume_eV": 1.83, "hydrostatic_bulk_modulus_GPa": 37.5}, "structure": {"cell": {"a": 7.654, "b": 4.832, "c": 9.015}, "sites": [["Ca", "4c", 0.0188, 0.25, 0.1768], ["Ca", "4c", 0.1531, 0.25, 0.5757], ["Ge", "4c", 0.2536, 0.25, 0.8966]], "relaxed_in": "r²SCAN", "starting_structure": "a calculated one from the Materials Project"}, "ground_state": {"method": "r²SCAN", "program": "dft", "energy_above_hull_meV_per_atom": 0, "band_gap_eV": 0.6, "magnetic_order": "none"}, "notes_on_the_results": {"notes": ["With 2% less and more volume (steps of 0.02 in ln V), and the shape and atoms relaxed, the pressure changes by +0.77 and −0.73 GPa, which is a bulk modulus of 37.5 GPa. Each 1% of volume changes a by 0.47%, b by 0.25% and c by 0.28%.", "The r²SCAN gap changes by −38 meV when squeezed and by +35 meV when stretched, so dE/d ln V is 1.83 eV and dE/dP is −48.9 meV per GPa.", "The gap stays direct, so the least direct gap has nearly the same slope.", "The remaining notes are on the crystal's structure and ground state.", "At its size, the gap in r²SCAN is typically 20 to 40% too narrow, by our tests, and can be under half the real one."]}, "run_times": {"this_property": ["r²SCAN relaxation in a fixed cell, 8 runs (12 atoms, 120 k-points): from 7 s (1 step) to 14 s (3 steps) on 16 vCPUs, summing to 77 s.", "r²SCAN single point with band energies, 3 runs (12 atoms, 72 k-points, bands at 39 k-points): 20 to 21 s each on 4 vCPUs (AMD EPYC), summing to 61 s.", "Together these used 25 vCPU-minutes."]}}